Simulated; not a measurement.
{"formula": "AgPd3Cl8", "space_group": "C2/m", "property": "band gap", "method": {"name": "HSE06, without phonons or spin–orbit coupling", "program": "dft", "known_error": "We have no test on such magnets, and in our tests on 44 magnetic insulators of 3d metals HSE06 missed the measured gap by 0.7 eV on average."}, "notes": ["Whether the gap is direct is judged in the zone of the magnetic cell, which is twice as large as the crystal's primitive cell and folds its bands.", "The remaining notes are on the crystal's structure and ground state.", "r²SCAN+rVV10 can choose the wrong magnetic order, or give one to a crystal that really has none."], "caution": "The crystal's structure or ground state is in some doubt; see the notes after the results.", "structure": {"cell": {"a": 13.595, "b": 6.821, "c": 6.635, "beta": 114.78}, "sites": [["Ag", "2a", 0, 0, 0], ["Pd", "2b", 0, 0.5, 0], ["Pd", "4e", 0.25, 0.25, 0], ["Cl", "4i", 0.2671, 0, 0.2499], ["Cl", "4i", 0.2062, 0, 0.739], ["Cl", "8j", -0.0349, 0.2643, 0.7301]], "relaxed_in": "r²SCAN+rVV10", "starting_structure": "a calculated one from the Alexandria database"}, "values": {"band_gap_eV": 1.41, "gap_type": "indirect", "least_direct_gap_eV": 1.5, "sizes_of_the_largest_moments_within_atomic_spheres_μB": {"Ag": 0.4, "Cl": 0.11}}, "ground_state": {"method": "r²SCAN+rVV10", "program": "dft", "energy_above_hull_meV_per_atom": 56, "band_gap_eV": 0.2, "magnetic_order": "antiferromagnetic"}, "notes_on_the_results": {"notes": ["The remaining notes are on the crystal's structure and ground state.", "The crystal's relaxation moved far from the starting structure."]}, "run_times": {"this_property": ["HSE06 single point with band energies, 3 runs (24 atoms, 18 k-points, spin-polarised): from 96 s (bands at 8 k-points) to 2.6 min (bands at 15 k-points) on 32 vCPUs (Intel Xeon), summing to 6.3 min."]}}